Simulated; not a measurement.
{"formula": "Y3Au2Al", "space_group": "P4/mmm", "property": "surface energy and work function", "of": {"face": "(0 0 1)", "terminations": ["Y, with Al at 1.85 Å beneath it as cut", "Au, with Y at 1.87 Å beneath it as cut"]}, "method": {"name": "r²SCAN on a slab", "program": "dft", "known_error": "In our r²SCAN tests, work functions were 0.2 eV too low on average and up to 0.7 (37 faces of 16 crystals), and five elements' mean surface energies within 21% of measurement; compounds' are untested."}, "notes": ["The surface stress is rough: in our test on one face of a metal, it went from 0.8 to 1.9 N/m with the mesh and the thickness.", "The cut breaks 31.2 Y–Au (3.06 Å) and 7.8 Y–Y (3.59 Å) bonds per nm², for the two new faces together.", "The slab's two sides differ, so its energy and stress are their means, and any pair of numbers is in the order of the terminations.", "The slab is bare and stoichiometric. A learned potential (PET-OMat) chose its cut and starting positions, from which r²SCAN relaxed it, with its middle held. A reconstruction may have been missed, and no other thickness was tried.", "The values leave out spin–orbit coupling."], "structure": {"cell": {"a": 3.579, "c": 10.884}, "sites": [["Y", "1a", 0, 0, 0], ["Y", "2g", 0, 0, 0.3296], ["Au", "2h", 0.5, 0.5, 0.1717], ["Al", "1d", 0.5, 0.5, 0.5]], "relaxed_in": "r²SCAN", "starting_structure": "a calculated one from the Alexandria database", "slab": {"atoms": 6, "thickness_A": 10.9, "surface_cell": {"a": 3.58, "b": 3.58, "gamma": 90.0}}}, "values": {"mean_surface_energy_J_per_m2": 1.41, "work_function_eV": [3.4, 4.34], "mean_tensile_surface_stress_averaged_over_directions_N_per_m": 0.8, "outer_atoms_move_out_from_slab_middle_A": [{"Y": -0.09}, {"Au": -0.27}]}, "ground_state": {"method": "r²SCAN", "program": "dft", "energy_above_hull_meV_per_atom": 41, "magnetic_order": "none"}, "run_times": {"this_property": ["The learned potential PET-OMat, first guess at the structure, which DFT may not use (6 atoms): 8 s on 4 vCPUs (AMD EPYC).", "The learned potential PET-OMat, screening and relaxations of candidate slabs, 3 runs (at most 112 atoms): from 13 s (1 face) to 3.0 min (14 faces) on 16 vCPUs, summing to 4.1 min.", "r²SCAN relaxation in a fixed cell, 3 runs (cell with vacuum): from 39 s (30 atoms, 33 k-points, 7 steps) to 78 s (48 atoms, 22 k-points, 6 steps) on 16 vCPUs, summing to 2.9 min.", "r²SCAN relaxation in a fixed cell (6 atoms, 121 k-points, cell with vacuum, 4 steps): 15 s on 4 vCPUs (AMD EPYC).", "r²SCAN single point, 4 runs: from 12 s (12 atoms, 912 k-points) to 71 s (48 atoms, 48 k-points, cell with vacuum) on 16 vCPUs, summing to 2.7 min.", "r²SCAN single point, 4 runs (6 atoms): from 12 s (256 k-points, cell with vacuum) to 41 s (1,664 k-points) on 4 vCPUs (AMD EPYC), summing to 80 s.", "Together these used 2.7 vCPU-hours.", "These runs were for 4 cuts of its faces together."]}}